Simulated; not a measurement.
{"formula": "RbP3O8", "space_group": "P-3", "property": "relaxed structure and formation energy", "method": {"name": "r²SCAN", "program": "dft", "known_error": "On oxides and halides in our tests, it missed measured formation enthalpies by 0.07 eV per atom and volumes by 1% on average. Its competing phases and elements may have used any of our builds. Put on one zero, their energies agreed within 0.13 meV per atom in nine of ten, but about one magnetic run in fifty ended in another state."}, "notes": ["The hull is built from a list of measured and predicted phases of these elements, in the same method. Most of those were relaxed by a learned potential and then loosely by DFT, which in a few left the potential's cell as it was.", "A label such as P1 counts that element's sites, in the structure's order.", "The formation energy is relative to bcc Rb, black P (measured enthalpies usually start from red P or else from white P, which lies higher) and O₂ molecules.", "Our list of phases has no other structure of this formula, so none was compared.", "The gap in r²SCAN is typically 20 to 30% too narrow, by our tests."], "structure": {"cell": {"a": 4.534, "c": 8.762}, "sites": [["Rb", "1a", 0, 0, 0], ["P", "1b", 0, 0, 0.5], ["P", "2d", "1/3", "2/3", 0.3222], ["O", "2d", "1/3", "2/3", 0.1536], ["O", "6g", 0.0449, 0.3216, 0.3866]], "relaxed_in": "r²SCAN", "before_relaxation": {"source": "a calculated one from the Open Quantum Materials Database", "space_group": "P-3", "cell": {"a": 4.53, "c": 8.328}, "sites": [["Rb", "1a", 0, 0, 0], ["P", "1b", 0, 0, 0.5], ["P", "2d", "1/3", "2/3", 0.312], ["O", "2d", "1/3", "2/3", 0.134], ["O", "6g", 0.0414, 0.3205, 0.3797]]}}, "values": {"formation_energy_eV_per_atom": -2.255, "energy_above_hull_meV_per_atom": 0, "cohesive_energy_eV_per_atom": 5.06, "band_gap_eV": 6.01, "gap_is_direct": false, "least_direct_gap_eV": 6.13, "density_g_per_cm3": 3.26, "volume_Å3_per_atom": 13.0, "magnetic_order": "none", "dimensions_of_bonding": 3, "is_polar": false, "nearest_neighbours_Å": {"P–O": 1.48, "Rb–O": 2.94}, "neighbours": {"Rb": "6 O at 2.94 Å [RbO₆ octahedron, angles 79 to 101°; 6 more O at 3.65 Å]", "P1": "6 O at 1.69 Å", "P2": "4 O (1 at 1.48 and 3 at 1.56 Å)", "O1": "1 P at 1.48 Å and 3 Rb at 2.94 Å", "O2": "2 P at 1.56 and 1.69 Å (139° apart)"}, "lowest_mixture_of_other_formulas": [{"formula": "P2O5", "space_group": "Pnma", "share_of_atoms": 0.583, "formation_energy_eV_per_atom": -2.118, "structure_is_from": "the Materials Project"}, {"formula": "RbPO3", "space_group": "P2_1/c", "share_of_atoms": 0.417, "formation_energy_eV_per_atom": -2.446, "structure_is_from": "the Materials Project"}], "energy_above_that_mixture_meV_per_atom": 0}, "notes_on_the_results": {"notes": ["DFT reaches this structure both by itself and after a learned potential has taken the relaxation's first steps. No distortion of lower symmetry was looked for, except any that an order of spins or orbitals brings, so the crystal may be unstable against one.", "Through its 6 O, P1 shares corners with 6 P (P–O–P 139°). Through its 4 O, P2 shares corners with 3 P (P–O–P 139°). That count leaves out Rb.", "The relaxed crystal is itself among the listed phases, one from OQMD.", "No moments survive from a start with parallel spins.", "The band gap is indirect, from A to Γ. The least direct gap lies at Γ."]}, "run_times": {"relaxation_and_ground_state": ["The learned potential PET-MAD, first guess at the structure, which DFT may not use (12 atoms): 16 s on 4 vCPUs (Intel Xeon).", "r²SCAN single point, 2 runs (12 atoms, 75 k-points, spin-polarised): 5 s each on 16 vCPUs.", "r²SCAN single point (12 atoms, 294 k-points): 11 s on 4 vCPUs (Intel Xeon 6975P-C).", "r²SCAN relaxation (12 atoms, 75 k-points, 6 steps): 4 s on 16 vCPUs (AMD EPYC).", "r²SCAN relaxation (12 atoms, 48 k-points, 7 steps): 11 s on 4 vCPUs (AMD EPYC).", "r²SCAN single point with band energies, 2 runs (12 atoms, 75 k-points): 3 s (bands at 6 k-points) and 12 s (bands at 68 k-points) on 4 vCPUs.", "Together these used 7.3 vCPU-minutes."]}}